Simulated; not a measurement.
{"formula": "Si2ON2", "space_group": "Cmc2_1", "property": "the elastic constants, and the bulk, shear and Young's moduli", "method": {"name": "small strains, starting from the crystal as relaxed in optB86b-vdW", "program": "VASP 6.6.1", "run_in": "optB86b-vdW", "as_run": ["VASP strained the relaxed crystal, in optB86b-vdW."], "in_general": "The cell is strained slightly along each independent direction, its atoms are relaxed, and the elastic constants are read from the stresses, in the ground state's own method and magnetic order. The moduli are Hill's means for a dense polycrystal at 0 K. They say how a perfect crystal gives at first, and nothing of when it yields or breaks. Our DFT code, VASP or ABINIT gives the forces and stresses, and our own scripts fit the constants to them. Outside our DFT code they also relax the atoms, and they correct VASP's stress for its cutoff."}, "notes": ["VASP strained the relaxed crystal, in optB86b-vdW."], "values": {"bulk_modulus_in_GPa": 113, "shear_modulus_in_GPa": 92, "Young's_modulus_in_GPa": 218}, "structure": {"cell": {"a": 8.927, "b": 5.503, "c": 4.871}, "sites": [["Si", "8b", 0.1757, 0.1529, 0], ["O", "4a", 0, 0.2223, 0.0582], ["N", "8b", 0.2148, 0.1251, 0.6535]], "relaxed_in": "optB86b-vdW", "starting_structure": "a measured one from the Crystallography Open Database"}, "notes_on_the_results": {"notes": ["Elastic constants in GPa (atoms relaxed under strains of about 1%, x along a and y in the plane of a and b): C₁₁ = 276, C₁₂ = 57.5, C₁₃ = 39.2, C₂₂ = 209, C₂₃ = 20.8, C₃₃ = 310, C₄₄ = 133, C₅₅ = 57.5, C₆₆ = 71.2.", "A polycrystal, by Hill's mean: bulk modulus 113 GPa, shear modulus 92.3 GPa, Young's modulus 218 GPa, Poisson's ratio 0.18."]}, "run_times": {"this_calculation": ["The learned potential PET-OMat, finite-difference Hessian to precondition DFT's relaxation, 7 runs (10 atoms): 12 to 14 s each on 4 vCPUs (AMD EPYC), summing to 91 s.", "VASP, optB86b-vdW relaxation in a fixed cell for the elastic constants, 7 runs (10 atoms, 160 k-points): from 1.9 min (2 steps) to 3.2 min (4 steps) on 16 vCPUs, summing to 17 min.", "Together these used 4.5 vCPU-hours."]}}